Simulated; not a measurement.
{"material": "amorphous Al₀.₆Be₀.₄O₁.₃ on GaN", "family": "amorphous insulators on GaN and silicon carbide", "design": {"channel": "GaN", "host": "Al", "guest": "Be", "share": 0.4, "nitrogen": 0}, "what": "one cell of amorphous Al₀.₆Be₀.₄O₁.₃", "formula": "Al34Be23O74", "method": "Quenched from the melt with the learned potential PET-MAD, which also gave the vibrations, and relaxed with its cell in r²SCAN (our DFT code). The gap with vibrations is from one snapshot, so its difference from the gap at rest is noisy. A gap is at Γ. It passes over one filled level for every 20 anions, and up to as many empty ones that are spread over fewer than ten atoms. The optical permittivity is from r²SCAN in VASP.", "check_against_measurements": {"summary": "Barriers for holes were compared with 18 photoemission values from three groups, mostly of simple oxides on GaN. A change of insulator within one group's values was 0.63 eV off, against 1.03 eV for predicting no change, but among the metal oxides alone it was hardly better than predicting no change. Barriers for electrons failed the same check (1.6 eV off, no better than no change), and oxynitrides, the interface's own dipole and the other properties are unchecked.", "properties": {"barrier for holes": {"bar": "missed, with an error in a change of 0.63 eV, where 0.5 was allowed and predicting no change gives 1.03", "least_change_taken_as_resolved": "0.65 eV"}}, "failed": {"barrier for electrons": "an error in a change of 1.63 eV, against a bar of 0.50 and 1.60 for predicting no change"}}, "known_limit": "Against 12 measured cases on GaN and SiC, ten of this method's conduction edges were within about 0.8 eV, as often high as low. MgO's was about 3 eV too low, and that of an oxide of Al and Ti 1.5 eV too high. So a change in the barrier for electrons between insulators was no better than predicting none.", "caveats": ["By our own rule, a cell is partly crystallised if its cations' strongest Bragg peak is over half a perfect crystal's. Glassy ones have 0.15 to 0.4 of it, and some lie between.", "The hybrid's gaps of these glasses can miss those of real films by about 2 eV either way. Silica's is 9.9 eV against a measured 8.9 (Afanas'ev and Stesmans, 2000), and MgO's barriers on GaN are 2.3 eV for holes and 0.1 for electrons, against a measured 1.2 and 2.8 (Supardan and colleagues, 2019)."], "quench_ps": 14.7, "partly_crystallised": false, "density_g_cm3": 2.751, "optical_permittivity_zz": 2.623, "gap_ev": {"r2scan": 4.653, "hse06": 5.758, "dielectric_dependent_pbe0": 7.82, "dielectric_dependent_pbe0_with_vibrations": 7.559}, "cations": {"Al": {"anions_around": 4.412, "median_bond_angstrom": 1.798}, "Be": {"anions_around": 3.522, "median_bond_angstrom": 1.597}}, "largest_force_left_ev_angstrom": 0.057, "structure_from_learned_potential": {"lattice_angstrom": [[11.184, 0.0, 0.0], [0.0, 11.184, 0.0], [0.0, 0.0, 11.184]], "sites_fractional": [["Al", 0.3576, 0.0768, 0.3743], ["Al", 0.5836, 0.3256, 0.5619], ["Be", 0.1992, 0.6557, 0.3046], ["O", 0.0858, 0.7515, 0.9022], ["O", 0.0452, 0.898, 0.2804], ["Al", 0.3018, 0.0602, 0.8475], ["Al", 0.5481, 0.4214, 0.933], ["Al", 0.9295, 0.7313, 0.8872], ["Be", 0.2475, 0.2686, 0.2245], ["O", 0.2319, 0.344, 0.6424], ["O", 0.0665, 0.5395, 0.6159], ["Al", 0.3559, 0.6735, 0.5011], ["O", 0.9167, 0.3888, 0.9478], ["O", 0.4727, 0.6927, 0.1815], ["O", 0.9015, 0.5968, 0.9559], ["O", 0.9115, 0.7061, 0.7277], ["O", 0.1683, 0.9968, 0.9078], ["O", 0.0432, 0.1188, 0.3788], ["Be", 0.4316, 0.5821, 0.2757], ["O", 0.2486, 0.9576, 0.3744], ["Al", 0.2138, 0.4936, 0.6768], ["O", 0.7163, 0.6011, 0.7875], ["Be", 0.7763, 0.6517, 0.2522], ["O", 0.708, 0.0865, 0.3613], ["O", 0.6945, 0.9408, 0.1432], ["Al", 0.4397, 0.8928, 0.6828], ["O", 0.2147, 0.7132, 0.4417], ["O", 0.6823, 0.3681, 0.8464], ["O", 0.3306, 0.9185, 0.1215], ["Be", 0.1843, 0.2441, 0.7203], ["O", 0.776, 0.8712, 0.6187], ["Be", 0.7052, 0.5383, 0.6516], ["O", 0.8147, 0.4394, 0.6474], ["Al", 0.9746, 0.2518, 0.8973], ["O", 0.9433, 0.4555, 0.4039], ["Be", 0.7225, 0.2326, 0.332], ["Be", 0.322, 0.2261, 0.6001], ["Be", 0.533, 0.1621, 0.6906], ["O", 0.1309, 0.3314, 0.2724], ["O", 0.4957, 0.4575, 0.2407], ["Al", 0.6976, 0.1852, 0.8485], ["Al", 0.7849, 0.4943, 0.9091], ["O", 0.5706, 0.8138, 0.7354], ["O", 0.9967, 0.2968, 0.5453], ["Be", 0.4872, 0.1746, 0.967], ["Al", 0.6366, 0.9602, 0.294], ["O", 0.5379, 0.1662, 0.8354], ["O", 0.9873, 0.9327, 0.7653], ["O", 0.602, 0.7525, 0.973], ["Al", 0.6652, 0.9429, 0.709], ["Al", 0.9558, 0.8126, 0.3697], ["Al", 0.4118, 0.0476, 0.1522], ["O", 0.1644, 0.7841, 0.6731], ["Al", 0.9461, 0.4455, 0.56], ["Be", 0.7537, 0.8763, 0.4796], ["Al", 0.9445, 0.2027, 0.6586], ["O", 0.8882, 0.6824, 0.3248], ["Al", 0.3449, 0.7543, 0.1127], ["O", 0.7428, 0.0254, 0.8158], ["O", 0.4571, 0.5225, 0.0274], ["Al", 0.1007, 0.0899, 0.0116], ["O", 0.2199, 0.7548, 0.2074], ["O", 0.6682, 0.5084, 0.0146], ["Al", 0.0056, 0.2989, 0.3759], ["O", 0.8633, 0.2348, 0.3526], ["O", 0.4784, 0.5822, 0.8059], ["Al", 0.8635, 0.0914, 0.4174], ["O", 0.5281, 0.0719, 0.0571], ["Al", 0.2129, 0.8555, 0.5208], ["Al", 0.967, 0.9371, 0.6055], ["O", 0.3451, 0.5615, 0.6117], ["Al", 0.5883, 0.6346, 0.0841], ["Al", 0.5938, 0.6907, 0.832], ["O", 0.7248, 0.7054, 0.144], ["O", 0.6696, 0.2345, 0.6605], ["O", 0.8948, 0.0795, 0.5777], ["Be", 0.6614, 0.052, 0.0659], ["O", 0.3287, 0.1574, 0.2389], ["O", 0.2105, 0.5537, 0.8222], ["O", 0.2753, 0.1517, 0.4842], ["O", 0.5376, 0.0173, 0.6526], ["Al", 0.6313, 0.6708, 0.4293], ["O", 0.1167, 0.9799, 0.5578], ["O", 0.4583, 0.2424, 0.5973], ["O", 0.0588, 0.2234, 0.7628], ["O", 0.8471, 0.2356, 0.7833], ["O", 0.2949, 0.554, 0.2728], ["O", 0.298, 0.6843, 0.9794], ["Be", 0.1654, 0.6368, 0.9439], ["Al", 0.1771, 0.4776, 0.1919], ["O", 0.9883, 0.7884, 0.5243], ["O", 0.1245, 0.2459, 0.9805], ["Be", 0.6564, 0.2654, 0.0888], ["Be", 0.0508, 0.0365, 0.2696], ["Be", 0.9698, 0.5682, 0.3336], ["O", 0.7198, 0.1683, 0.0088], ["O", 0.0833, 0.5796, 0.2708], ["O", 0.3427, 0.1525, 0.9721], ["Be", 0.7208, 0.8169, 0.0582], ["Be", 0.466, 0.5295, 0.6755], ["O", 0.9513, 0.0986, 0.9583], ["O", 0.1204, 0.521, 0.0394], ["O", 0.5271, 0.3035, 0.0407], ["O", 0.5774, 0.473, 0.6213], ["O", 0.8399, 0.8458, 0.953], ["Be", 0.7944, 0.7281, 0.6511], ["O", 0.6429, 0.3255, 0.4203], ["Be", 0.9934, 0.4979, 0.9918], ["Be", 0.7531, 0.3339, 0.7217], ["O", 0.3298, 0.9152, 0.7903], ["Al", 0.3518, 0.551, 0.905], ["Al", 0.2759, 0.2991, 0.9767], ["O", 0.6935, 0.5661, 0.3252], ["O", 0.2969, 0.3607, 0.1245], ["Be", 0.1568, 0.0729, 0.4617], ["O", 0.4841, 0.0106, 0.2988], ["O", 0.8604, 0.9302, 0.4112], ["Al", 0.8822, 0.9797, 0.8788], ["O", 0.7201, 0.6524, 0.5616], ["Al", 0.1534, 0.8672, 0.812], ["Al", 0.1986, 0.9063, 0.2229], ["Al", 0.6336, 0.4218, 0.297], ["O", 0.4788, 0.6371, 0.4147], ["O", 0.3717, 0.8259, 0.5595], ["Al", 0.0416, 0.6933, 0.6396], ["O", 0.2825, 0.1511, 0.7256], ["O", 0.6945, 0.305, 0.2103], ["O", 0.127, 0.0471, 0.157], ["O", 0.6535, 0.8305, 0.3976], ["O", 0.3677, 0.3874, 0.883], ["Be", 0.4392, 0.4115, 0.1232]]}, "structure_after_r2scan": {"lattice_angstrom": [[11.267, -0.065, -0.003], [-0.065, 11.133, -0.101], [-0.003, -0.101, 11.111]], "sites_fractional": [["Al", 0.3579, 0.077, 0.375], ["Al", 0.5842, 0.3241, 0.563], ["Be", 0.1994, 0.6556, 0.3054], ["O", 0.0856, 0.7496, 0.9019], ["O", 0.0474, 0.8954, 0.2795], ["Al", 0.3013, 0.0604, 0.8473], ["Al", 0.5503, 0.4208, 0.9344], ["Al", 0.929, 0.7306, 0.8876], ["Be", 0.2491, 0.2689, 0.2261], ["O", 0.2329, 0.3436, 0.6402], ["O", 0.066, 0.5398, 0.6147], ["Al", 0.3535, 0.673, 0.4997], ["O", 0.9155, 0.3887, 0.953], ["O", 0.4718, 0.6929, 0.1838], ["O", 0.9018, 0.5975, 0.9589], ["O", 0.91, 0.7054, 0.7263], ["O", 0.1677, 0.998, 0.9068], ["O", 0.0445, 0.1186, 0.3789], ["Be", 0.4314, 0.5824, 0.2775], ["O", 0.2496, 0.9569, 0.3738], ["Al", 0.2126, 0.4941, 0.6734], ["O", 0.7148, 0.5965, 0.7936], ["Be", 0.7749, 0.6519, 0.2523], ["O", 0.7072, 0.0859, 0.3653], ["O", 0.6921, 0.9431, 0.1423], ["Al", 0.4415, 0.8912, 0.6844], ["O", 0.2127, 0.7132, 0.4429], ["O", 0.683, 0.3666, 0.8486], ["O", 0.3301, 0.918, 0.1205], ["Be", 0.1842, 0.2466, 0.7211], ["O", 0.7775, 0.8743, 0.6145], ["Be", 0.7054, 0.539, 0.6548], ["O", 0.8138, 0.4391, 0.6471], ["Al", 0.9746, 0.253, 0.8995], ["O", 0.9423, 0.4542, 0.4015], ["Be", 0.7244, 0.2321, 0.3322], ["Be", 0.3228, 0.227, 0.6018], ["Be", 0.534, 0.1596, 0.6898], ["O", 0.1319, 0.3302, 0.272], ["O", 0.4956, 0.4572, 0.2425], ["Al", 0.6977, 0.1848, 0.8474], ["Al", 0.7841, 0.4943, 0.9136], ["O", 0.5718, 0.8123, 0.7351], ["O", 0.9963, 0.2982, 0.5441], ["Be", 0.4874, 0.1744, 0.9668], ["Al", 0.6337, 0.9608, 0.2941], ["O", 0.5386, 0.1648, 0.8352], ["O", 0.9863, 0.933, 0.7657], ["O", 0.6017, 0.7526, 0.9747], ["Al", 0.6655, 0.9415, 0.7065], ["Al", 0.9561, 0.8114, 0.3674], ["Al", 0.4113, 0.049, 0.1511], ["O", 0.1623, 0.7867, 0.6717], ["Al", 0.9439, 0.446, 0.5582], ["Be", 0.7539, 0.8814, 0.4753], ["Al", 0.9453, 0.2056, 0.6584], ["O", 0.89, 0.6794, 0.32], ["Al", 0.346, 0.7541, 0.1141], ["O", 0.7431, 0.0249, 0.8149], ["O", 0.459, 0.5227, 0.0269], ["Al", 0.0995, 0.0908, 0.0122], ["O", 0.2212, 0.7529, 0.2075], ["O", 0.6688, 0.5079, 0.0203], ["Al", 0.007, 0.2972, 0.3741], ["O", 0.8653, 0.2318, 0.3478], ["O", 0.4771, 0.5833, 0.8042], ["Al", 0.8637, 0.0907, 0.4158], ["O", 0.5277, 0.0725, 0.0567], ["Al", 0.2149, 0.8577, 0.5203], ["Al", 0.9685, 0.9389, 0.6057], ["O", 0.3441, 0.5614, 0.6095], ["Al", 0.5874, 0.6358, 0.0863], ["Al", 0.5948, 0.69, 0.832], ["O", 0.7228, 0.709, 0.147], ["O", 0.6696, 0.2334, 0.6608], ["O", 0.8968, 0.0797, 0.5766], ["Be", 0.6598, 0.0529, 0.0648], ["O", 0.3299, 0.1585, 0.2403], ["O", 0.2117, 0.5523, 0.821], ["O", 0.2751, 0.1523, 0.4851], ["O", 0.5393, 0.0149, 0.6509], ["Al", 0.6298, 0.6719, 0.4318], ["O", 0.1163, 0.9795, 0.5557], ["O", 0.4592, 0.2402, 0.5985], ["O", 0.0587, 0.2288, 0.7631], ["O", 0.8476, 0.2361, 0.7835], ["O", 0.2953, 0.5538, 0.2757], ["O", 0.2988, 0.6823, 0.9803], ["Be", 0.1668, 0.6351, 0.9427], ["Al", 0.1779, 0.4764, 0.1917], ["O", 0.982, 0.7878, 0.5243], ["O", 0.1255, 0.2463, 0.982], ["Be", 0.656, 0.2663, 0.0879], ["Be", 0.0511, 0.0342, 0.2689], ["Be", 0.9695, 0.5657, 0.3306], ["O", 0.719, 0.1687, 0.0082], ["O", 0.0847, 0.5776, 0.2719], ["O", 0.3436, 0.1525, 0.9737], ["Be", 0.719, 0.818, 0.0591], ["Be", 0.4644, 0.5293, 0.6729], ["O", 0.9513, 0.0997, 0.959], ["O", 0.1208, 0.5206, 0.0394], ["O", 0.5271, 0.3037, 0.0409], ["O", 0.5768, 0.4732, 0.6211], ["O", 0.8397, 0.8461, 0.9528], ["Be", 0.802, 0.734, 0.6411], ["O", 0.645, 0.3254, 0.4214], ["Be", 0.9927, 0.4993, 0.9953], ["Be", 0.7544, 0.3334, 0.7221], ["O", 0.3321, 0.9156, 0.7914], ["Al", 0.3528, 0.5498, 0.9038], ["Al", 0.2763, 0.2983, 0.977], ["O", 0.6917, 0.5674, 0.326], ["O", 0.298, 0.3611, 0.1257], ["Be", 0.1564, 0.0743, 0.4617], ["O", 0.4833, 0.0117, 0.2987], ["O", 0.8605, 0.9297, 0.4046], ["Al", 0.8806, 0.9801, 0.8786], ["O", 0.7198, 0.6529, 0.5636], ["Al", 0.1509, 0.8667, 0.8128], ["Al", 0.1988, 0.905, 0.2214], ["Al", 0.6323, 0.4211, 0.2984], ["O", 0.4786, 0.6378, 0.4167], ["O", 0.3709, 0.8265, 0.5595], ["Al", 0.0405, 0.6942, 0.6375], ["O", 0.2802, 0.153, 0.7277], ["O", 0.694, 0.3043, 0.2111], ["O", 0.1268, 0.0454, 0.1561], ["O", 0.6526, 0.8312, 0.3973], ["O", 0.3665, 0.3858, 0.8828], ["Be", 0.4396, 0.4115, 0.1234]]}, "run_times": ["r²SCAN and HSE06 on the channel's crystal in our DFT code (4 atoms): 11 s on 16 vCPUs (Intel Xeon).", "melt, quench and vibrations of the glass with PET-MAD, 6 runs (131 atoms): 3,506 to 3,653 s each on 4 vCPUs (AMD EPYC).", "r²SCAN relaxation of the glass in our DFT code, 6 runs (131 atoms): 141 to 347 s each on 16 vCPUs (AMD EPYC, Intel Xeon).", "levels of the glass in our DFT code, once with HSE06 and twice with dielectric-dependent PBE0, 6 runs (131 atoms): 194 to 247 s each on 16 vCPUs (AMD EPYC, Intel Xeon).", "melt and quench of the insulator on the channel with PET-MAD, 10 runs (315 atoms): 1,652 to 4,198 s each on 16 vCPUs (AMD EPYC).", "r²SCAN relaxation of the stack in our DFT code, 10 runs (405 atoms): 335 to 1,091 s each on 16 vCPUs (AMD EPYC, Intel Xeon)."]}